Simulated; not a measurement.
{"series": "Interstitials at the 30° Shockley partial (P core) in AlP", "what_changes": "the defect", "about": "These values are gathered from the members' own records, and the series may have further members that aren't given here. A pair of members is compared in the methods that have both. The methods disagree on it if two put it in opposite orders, each by more than any stated margin, and it's otherwise too close to tell if one is within that margin. Signs are counted likewise. A percentage is null where the mean size is within the margin. Agreement between methods doesn't show that they're right.", "quantities": [{"quantity": "the binding energy at the best place found, with the Fermi level at mid-gap unless a note says otherwise, in eV (positive for attraction)", "methods_and_checks": ["Plane-wave PAW DFT, on periodic arrays of dislocations 1 to 4 nm apart. r²SCAN relaxed the structures, and the other methods are single points. This kind of calculation missed its small check against measurements. In Si, r²SCAN binds neutral O 44% and neutral B 90% more strongly than measured, and neutral Au 53% more weakly, though measurements average over sites. A weaker check of sites, mostly against images of nitride alloys, passed with 9 of 10: in eight cases in GaN, AlN and diamond (four from one experiment) r²SCAN puts the solute on the observed side of the core, as its size alone would, and in GaN it picks the dislocation that gathers more Al, but not the one that gathers more Mg. Binding energies in other hosts, and the charge levels, are unchecked."], "members": [{"member": "H", "note": "Its charge is −1 at the core and +1 in the perfect crystal. In r²SCAN the clean cell would itself take up charge at that Fermi level, so the neutral line isn't the true reference there. Its record lists other doubts.", "r²SCAN": 1.39, "HSE06": 1.1, "dielectric-dependent r²SCAN hybrid": 1.3}, {"member": "Li", "note": "Its charge is −1 at the core and +1 in the perfect crystal. In r²SCAN the clean cell would itself take up charge at that Fermi level, so the neutral line isn't the true reference there. Its record lists other doubts.", "HSE06": 0.07, "dielectric-dependent r²SCAN hybrid": 0.3}, {"member": "Be", "note": "Its charge is 0 at the core and +2 in the perfect crystal. In r²SCAN the clean cell would itself take up charge at that Fermi level, so the neutral line isn't the true reference there.", "r²SCAN": 1.92, "HSE06": 1.64, "dielectric-dependent r²SCAN hybrid": 1.88}, {"member": "O", "note": "In r²SCAN the clean cell would itself take up charge at that Fermi level, so the neutral line isn't the true reference there.", "r²SCAN": 0.9, "HSE06": 0.86, "dielectric-dependent r²SCAN hybrid": 0.9}, {"member": "F", "note": "Its charge is −1 at the core and −1 in the perfect crystal. In r²SCAN the clean cell would itself take up charge at that Fermi level, so the neutral line isn't the true reference there. Its record lists other doubts.", "r²SCAN": 1.38, "HSE06": 1.34, "dielectric-dependent r²SCAN hybrid": 1.39}, {"member": "Ni", "note": "Its charge is −1 at the core and 0 in the perfect crystal. In r²SCAN the clean cell would itself take up charge at that Fermi level, so the neutral line isn't the true reference there. Its record lists other doubts.", "dielectric-dependent r²SCAN hybrid": 0.5}, {"member": "Cu", "note": "Its charge is −1 at the core and +1 in the perfect crystal. In r²SCAN the clean cell would itself take up charge at that Fermi level, so the neutral line isn't the true reference there. Its record lists other doubts.", "r²SCAN": 0.87, "HSE06": 0.59, "dielectric-dependent r²SCAN hybrid": 0.78}, {"member": "Zn", "note": "Its charge is 0 at the core and +2 in the perfect crystal. In r²SCAN the clean cell would itself take up charge at that Fermi level, so the neutral line isn't the true reference there.", "r²SCAN": 2.15, "HSE06": 1.89, "dielectric-dependent r²SCAN hybrid": 2.1}]}]}